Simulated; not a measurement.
{"formula": "Na2ThPa2Te6", "space_group": "C2/m", "property": "relaxed structure and formation energy", "method": {"name": "r²SCAN+rVV10", "program": "dft", "known_error": "On compounds of Pa to Cm in our tests, with or without rVV10, it missed over 50 measured formation enthalpies by 0.07 to 0.08 eV per atom and 147 volumes by 2.2% on average. Its competing phases and elements may have used any of our builds. Put on one zero, their energies agreed within 0.13 meV per atom in nine of ten, but about one magnetic run in fifty ended in another state."}, "notes": ["A learned potential took the relaxation's first steps, and DFT finished it. No distortion of lower symmetry was looked for, except any that an order of spins or orbitals brings, so the crystal may be unstable against one.", "The values with spin–orbit coupling rest on a further run, with no atom moved and the spins started along c. All the others leave it out. With Pa to Cm we haven't tested the coupling's effect on the formation energy against measurement, and it can differ much between functionals and between programs.", "The hull is built from a list of measured and predicted phases of these elements, in the same method. Most of those were relaxed by a learned potential and then loosely by DFT, which in a few left the potential's cell as it was.", "In our tests the cohesive energies of Th to Cm missed by up to 1 eV per atom.", "The states at the Fermi level are averaged over about 0.1 eV.", "A label such as Te1 counts that element's sites, in the structure's order.", "The formation energy is relative to bcc Na, fcc Th, tetragonal Pa and trigonal Te.", "Our list of phases has no other structure of this formula, so none was compared.", "Few compounds of Pa have been made, so a missing competing phase is likelier than usual.", "A partly filled 5f shell has several states in r²SCAN, and a calculation can end in one that is up to 0.1 eV per atom above the lowest, with another gap and another ranking of the magnetic orders. In our tests, r²SCAN's volumes for metals with moments on uranium, plutonium or americium ran from 6% too small to 15% too large.", "Thorium and protactinium have no stable isotopes, so this crystal is radioactive.", "DFT can miss strong correlation in the 5f bands of protactinium, so the real states at the Fermi level may be quite different.", "r²SCAN+rVV10 can give a metal moments that are too large, or that the real one lacks, and can choose the wrong order."], "caution": "Some of these results are doubtful; see the notes after them.", "structure": {"cell": {"a": 7.674, "b": 13.046, "c": 7.929, "beta": 107.98}, "sites": [["Na", "4g", 0, 0.1658, 0], ["Th", "2c", 0, 0, 0.5], ["Pa", "4h", 0, 0.3345, 0.5], ["Te", "4i", 0.2558, 0, 0.2533], ["Te", "8j", 0.2511, 0.1665, 0.7452]], "relaxed_in": "r²SCAN+rVV10", "before_relaxation": {"source": "a calculated one from the Alexandria database", "space_group": "C2/m", "cell": {"a": 7.529, "b": 13.071, "c": 8.209, "beta": 107.65}, "sites": [["Na", "4g", 0, 0.1634, 0], ["Th", "2c", 0, 0, 0.5], ["Pa", "4h", 0, 0.3327, 0.5], ["Te", "4i", 0.2633, 0, 0.2608], ["Te", "8j", 0.2497, 0.1675, 0.74]]}}, "values": {"formation_energy_eV_per_atom": -1.127, "energy_above_hull_meV_per_atom": 62, "cohesive_energy_eV_per_atom": 4.52, "band_gap_eV": 0.0, "states_at_fermi_level_per_eV_per_atom": 0.6, "unenhanced_sommerfeld_coefficient_mJ_per_K2_per_mol_of_atoms": 1.4, "density_g_per_cm3": 6.62, "volume_Å3_per_atom": 34.32, "magnetic_order": "antiferromagnetic", "kind_of_order_is_decided_in_this_method": true, "net_moment_μB_per_formula_unit": 0.0, "formation_energy_with_spin_orbit_eV_per_atom": -1.12, "band_gap_with_spin_orbit_eV": 0.0, "states_at_fermi_level_with_spin_orbit_per_eV_per_atom": 0.77, "dimensions_of_bonding": 3, "is_polar": false, "nearest_neighbours_Å": {"Pa–Te": 3.12, "Th–Te": 3.15, "Na–Te": 3.18}, "neighbours": {"Na": "6 Te (4 at 3.18 and 2 at 3.19 Å) [NaTe₆ octahedron, angles 86 to 94°]", "Th": "6 Te (4 at 3.15 and 2 at 3.17 Å) [ThTe₆ octahedron]", "Pa": "6 Te (4 at 3.12 and 2 at 3.16 Å) [PaTe₆ octahedron]", "Te1": "2 Pa at 3.12 Å, 1 Th at 3.17 Å and 2 Na at 3.18 Å", "Te2": "2 Pa at 3.12 and 3.16 Å, 1 Th at 3.15 Å and 2 Na at 3.18 and 3.19 Å"}, "lowest_mixture_of_other_formulas": [{"formula": "Na2PaTe3", "space_group": "C2/m", "share_of_atoms": 0.545, "formation_energy_eV_per_atom": -1.164, "structure_is_from": "Alexandria"}, {"formula": "Th7Te12", "space_group": "P-6", "share_of_atoms": 0.247, "formation_energy_eV_per_atom": -1.46, "structure_is_from": "the Materials Project"}, {"formula": "Pa7Te12", "space_group": "P-6", "share_of_atoms": 0.179, "formation_energy_eV_per_atom": -1.039, "structure_is_by_analogy": true}, {"formula": "Pa7Te", "space_group": "Fm-3m", "share_of_atoms": 0.028, "formation_energy_eV_per_atom": -0.245, "structure_is_from": "Alexandria"}], "energy_above_that_mixture_meV_per_atom": 62}, "notes_on_the_results": {"notes": ["Through its 6 Te, Na shares edges with 3 Na, 2 Th and 4 Pa, and corners with 2 Th and 4 Pa. Through its 6 Te, Th shares edges with 4 Na and 6 Pa, and corners with 4 Na. Through its 6 Te, Pa shares edges with 4 Na, 3 Th and 3 Pa, and corners with 4 Na.", "The moments on protactinium are the spins alone, without the orbital moment, which opposes the spin and is usually as large or larger. The real moments on protactinium, and their order, may be quite different, and in many such metals they vanish.", "Spin–orbit coupling's change in the states at the Fermi level is so large that it may come from a sharp peak in the density of states, and is then unreliable."]}, "run_times": {"relaxation_and_ground_state": ["The learned potential PET-MAD, first guess at the structure, which DFT may not use (11 atoms): 14 s on 4 vCPUs (AMD EPYC).", "r²SCAN+rVV10 single point (11 atoms, 3×3×3 k-mesh, spin-polarised): 47 s on 4 vCPUs (Intel Xeon).", "r²SCAN+rVV10 single point, 21 runs: from 6 s (11 atoms, 100 k-points, light settings) to 2.6 min (22 atoms, 48 k-points, spin-polarised, light settings) on 16 vCPUs, summing to 14 min.", "r²SCAN+rVV10 relaxation (11 atoms, 108 k-points, spin-polarised, 6 steps): 87 s on 16 vCPUs (Intel Xeon).", "r²SCAN+rVV10 single point with band energies (22 atoms, 147 k-points, bands at 119 k-points, spin-polarised): 3.2 min on 16 vCPUs (Intel Xeon).", "r²SCAN+rVV10 single point with density of states (22 atoms, 30 k-points, 240-point k-mesh for the density of states, spin-polarised): 1.8 min on 16 vCPUs (Intel Xeon).", "r²SCAN+rVV10+SOC single point with density of states (22 atoms, 30 k-points, 240-point k-mesh for the density of states): 3.8 min on 16 vCPUs (Intel Xeon).", "Together these used 6.4 vCPU-hours."]}}